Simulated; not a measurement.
{"formula": "Au2InSb", "space_group": "Pm", "property": "band gap", "method": {"name": "HSE06, without phonons or spin–orbit coupling, but for the values that name the coupling", "program": "dft", "known_error": "In our tests HSE06 closed several narrow gaps, of up to 0.3 eV, and an optical one of 0.75 eV. A zero can also be false where the real crystal has a lower symmetry."}, "structure": {"cell": {"a": 4.158, "b": 3.896, "c": 5.609, "beta": 103.61}, "sites": [["Au", "1a", 0, 0, 0], ["Au", "1b", 0.3376, 0.5, 0.3968], ["In", "1a", 0.8559, 0, 0.4842], ["Sb", "1b", 0.4761, 0.5, 0.9133]], "relaxed_in": "r²SCAN", "starting_structure": "a calculated one from the Alexandria database"}, "values": {"band_gap_eV": 0.0, "band_gap_with_spin_orbit_eV": 0.0}, "ground_state": {"method": "r²SCAN", "program": "dft", "energy_above_hull_meV_per_atom": 43, "band_gap_eV": 0.0, "band_gap_with_spin_orbit_eV": 0.0, "magnetic_order": "none"}, "notes_on_the_results": {"notes": ["When HSE06 is made self-consistent with spin–orbit coupling, there is still no gap.", "The remaining notes are on the crystal's structure and ground state.", "The crystal lies 43 meV per atom above another structure of this formula, one built by analogy with a form of Pt₂InSb, in space group P-6m2."]}, "run_times": {"this_property": ["HSE06 single point with band energies (4 atoms, 180 k-points, bands at 11 k-points): 20 s on 16 vCPUs (Intel Xeon 6975P-C).", "r²SCAN+SOC single point with band energies (4 atoms, 288 k-points, with a search for the band edges over many further k-points): 21 s on 16 vCPUs (Intel Xeon).", "HSE06+SOC single point with band energies (4 atoms, 180 k-points, bands at 4 k-points): 2.8 min on 16 vCPUs (Intel Xeon).", "Together these used 56 vCPU-minutes."]}}